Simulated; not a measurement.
{"formula": "K5Pr4Si4O16F", "space_group": "I-4", "property": "second-order optical susceptibility", "method": {"name": "r²SCAN perturbation theory to third order, for the electrons at low frequency with the ions held", "program": "Our DFT code, with our own scripts for the figures over directions", "known_error": "In our tests on 17 crystals with gaps over 1.5 eV in r²SCAN, a main entry was typically 15% from the one measured with infrared light and at worst 3 times it, in NaNO₂, and small entries were far rougher."}, "notes": ["The response has local fields but no excitons, and keeps r²SCAN's own gap, which is about 5.8 eV on its k-mesh, though a mesh can miss the band edges.", "d is half of χ⁽²⁾, in Voigt's notation with x, y and z along a, b and c. Symmetry, and Kleinman's at low frequency, gives the entries that aren't listed, and all change sign in the inverted crystal.", "A powder's d is Kurtz and Perry's root mean square over orientations, which ignores phase matching. The largest d is a size, without its sign.", "Miller's ratio is the powder's d over the cube of the mean linear susceptibility.", "The tests that give the known error had no compound of Pr.", "The remaining notes are on the crystal's structure and ground state.", "Pr is calculated as trivalent, with its 4f electrons held in the core, so their moment and levels are left out. Its PAW file is pslibrary's, regenerated with an added f projector that was set by agreement with VASP.", "Pr's filled 4f level can really lie above the anions' bands, and narrow the gap greatly.", "The gap in r²SCAN is usually too narrow, unless a real 4f level lies inside it."], "values": {"powder_d_pm_per_V": 0.16, "largest_d_with_pump_and_harmonic_polarised_alike_pm_per_V": 0.21, "light_polarised_for_that_d": "at θ = 55° from z and φ = −7° from x", "d_pm_per_V": {"d31": -0.18, "d14": 0.05}, "refractive_indices_for_light_polarised": {"across c": 1.755, "along c": 1.76}, "miller_ratio_pm_per_V": 0.017}, "structure": {"cell": {"a": 12.409, "c": 5.521}, "sites": [["K", "2a", 0, 0, 0], ["K", "8g", 0.0924, 0.3975, 0.5003], ["Pr", "8g", 0.1177, 0.8156, 0.4827], ["Si", "8g", 0.1042, 0.2453, 0.991], ["O", "8g", 0.0357, 0.2057, 0.7539], ["O", "8g", 0.0507, 0.1973, 0.2389], ["O", "8g", 0.116, 0.3764, 0.0046], ["O", "8g", 0.1997, 0.7737, 0.0538], ["F", "2b", 0, 0, 0.5]], "relaxed_in": "r²SCAN", "starting_structure": "a calculated one from the Materials Project"}, "ground_state": {"method": "r²SCAN", "program": "our DFT code", "energy_above_hull_meV_per_atom": 0, "magnetic_order_without_4f_moments": "none"}, "run_times": {"this_property": ["Our DFT code, r²SCAN DFPT Raman tensors and χ⁽²⁾ with their ground state (30 atoms, 3×3×3 k-mesh, 4×4×4 k-mesh for the field's response in a reduced basis): 11 min on 16 vCPUs (AMD EPYC)."]}}